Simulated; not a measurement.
{"material": "amorphous SiO₂/largely crystalline HfO₂ with an oxide layer of 75% Al and 25% Ca", "family": "dipole layers between amorphous silica and largely crystalline hafnia", "design": {"dopant": "Ca", "codopant": "Al", "share": 75}, "added_cations_1e14_per_cm2": {"Al": 5.44, "Ca": 1.81}, "method": "Learned potentials made this structure. NEP89 quenched the two films, and PET-MAD relaxed them, and then, with every mass set to 25 u, melted the middle of the stack at 5000 K, held it at 3200 K for 4.5 ps, cooled it to 1400 K in 9 ps and then to 100 K, and relaxed it. r²SCAN at 500 eV (PAW, Γ point, dipole correction) then relaxed it for up to 12 steps, towards 0.12 eV/Å. Atoms tagged 0 stayed where the potentials put them, and those tagged 2 moved as one body. The undoped stacks' and crystalline oxides' values were calculated beforehand in the DFT code, with the same PAW files. A threshold shift is the vacuum step of a blank, which is the same stack with a layer of HfO₂, less this stack's.", "check_against_measurements": "This method missed its check: for six elements, differences between mean shifts were 0.32 V off, where 0.25 was allowed and predicting no change gives 0.44. That supports a large change's direction, and not its size. The other quantities are unchecked. Measured with Al alone, in other stacks: +40 mV for each 10¹⁴/cm² (Suarez-Segovia et al., IEEE Electron Device Letters), and +0.12 V for 0.56 nm of its oxide (Zheng et al., IEEE Transactions on Electron Devices, 2022). No measured shift was compared for Ca.", "limits": "There is no silicon channel, gate metal or fixed charge, and the layer was put at the interface by hand. The potentials have no explicit long-range electrostatics. PET-MAD's energies favour large dipoles more than r²SCAN's do, so it probably exaggerates differences between layers. The slab's free faces can set its gap. The melt's height is fixed by an assumed volume for each oxide, which the added thickness mostly repeats.", "note": "This is one small glass. Its step scatters from glass to glass by 0.6 to 1.2 V, depending on the layer, so only the mean of many is a prediction. A state's shares are as the DFT code divides it among the atoms, and another division would give other shares.", "zero_of_the_shifts": "The blank only adds HfO₂ to HfO₂, which should shift nothing, yet its vacuum step lies 0.26 ± 0.05 V from that of the stack with no layer, for an unknown cause. So the zero of these shifts is unsure by about that much, and those from the blank were mostly more negative than the measured ones. This layer's mean shift is negative from the blank and positive from the stack with no layer, so the calculation doesn't show which way it moves a threshold.", "threshold_shift_of_all_cells_V": {"mean": -0.211, "standard_error": 0.076, "cells": 126, "mean_from_the_stack_with_no_layer": 0.06}, "r2SCAN": {"vacuum_step_hafnia_less_silica_eV": -0.011, "slab_gap_eV": 4.007, "highest_filled_state_shares": {"O": 0.95, "Si": 0.0, "Hf": 0.05, "Al": 0.0, "Ca": 0.0}, "lowest_empty_state_shares": {"O": 0.68, "Si": 0.19, "Hf": 0.05, "Al": 0.03, "Ca": 0.06}, "threshold_shift_V": -1.358, "largest_force_left_eV_per_angstrom": 0.061, "dopants": {"Al": {"effective_coordination_number": 4.05, "oxygen_bond_angstrom": 1.792, "share_of_its_oxygens_on_Si": 0.44, "share_of_its_oxygens_on_Hf": 0.5}, "Ca": {"effective_coordination_number": 4.27, "oxygen_bond_angstrom": 2.37, "share_of_its_oxygens_on_Si": 0.67, "share_of_its_oxygens_on_Hf": 0.44}}, "Si_O_Si_bridges": 42, "oxygens_on_one_Si": 12, "O_O_bonds": 0}, "structure_from_the_learned_potentials": {"cell_angstrom": [10.5, 10.5, 28.0], "elements": "O O Si O O O O Si Si O O Si O O O Si O O Si Si Si O O Si O O O Si O O Si Si O O O O O Si Si O O O Si Si O O Si O O Si O O O O O O O O O Si O Si Si O O O O Si Si O O Si Hf O O O Hf Hf O O O Hf O Hf O Hf Hf O O Hf Hf O O O O Hf O O O O Hf Hf O Hf Hf O O O O O O O O O Hf Hf Hf Hf O O O O O Hf O O Hf O O O O Hf O O O Hf Hf O O O Hf O O O Al O O Al O Al O O O O O Al Al Ca O O Ca Al O", "tags": "1000101110101100011011011111001100111011010100010001010111100101000010001122121211112122222221222112121221121122111212221221111111121222112212211111111111111111111", "positions_angstrom": [[2.134, 9.955, 12.727], [0.514, 7.755, 7.802], [7.578, 5.099, 5.84], [5.448, 2.96, 7.195], [9.598, 1.462, 17.416], [6.96, 9.418, 5.623], [8.681, 7.859, 11.111], [7.577, 4.163, 12.367], [2.849, 0.366, 9.336], [1.35, 4.02, 5.256], [3.25, 0.936, 14.464], [0.034, 3.964, 6.24], [1.548, 0.571, 10.338], [4.797, 10.081, 12.804], [3.249, 5.728, 5.486], [6.077, 6.374, 8.094], [7.47, 6.648, 5.267], [9.923, 6.108, 9.622], [1.267, 9.789, 11.399], [3.808, 7.034, 6.25], [6.03, 2.632, 10.362], [6.242, 3.457, 11.718], [5.039, 7.69, 5.422], [6.115, 9.722, 16.166], [10.109, 6.034, 12.406], [10.196, 9.928, 11.779], [7.38, 2.309, 9.492], [5.588, 7.359, 10.924], [6.71, 7.757, 7.527], [0.316, 5.029, 7.432], [7.896, 0.818, 9.028], [3.405, 10.007, 13.743], [4.504, 6.445, 7.624], [2.979, 3.756, 7.327], [8.641, 2.97, 12.59], [3.784, 10.094, 10.36], [8.067, 5.219, 11.225], [4.164, 3.02, 8.152], [9.224, 6.33, 11.067], [7.715, 9.654, 16.607], [4.05, 3.232, 5.004], [1.962, 6.185, 9.32], [5.555, 2.891, 5.588], [8.686, 9.435, 11.484], [9.461, 0.794, 8.434], [3.743, 1.508, 8.56], [9.966, 0.881, 6.905], [8.077, 10.372, 10.314], [0.534, 10.145, 6.592], [2.902, 4.169, 5.736], [2.411, 9.718, 8.332], [6.17, 6.425, 9.708], [6.595, 4.036, 5.076], [6.183, 7.13, 12.407], [0.008, 2.388, 6.628], [7.754, 9.596, 12.832], [5.964, 8.933, 10.655], [3.982, 7.218, 10.815], [1.532, 8.28, 10.827], [0.559, 6.25, 8.443], [9.084, 4.483, 5.675], [5.103, 10.169, 11.215], [1.488, 8.949, 7.246], [4.848, 3.461, 9.579], [8.576, 0.774, 6.095], [6.12, 1.372, 5.413], [6.996, 5.216, 7.376], [7.029, 0.372, 6.349], [2.403, 6.878, 10.756], [2.605, 8.134, 6.36], [6.599, 0.377, 7.974], [6.583, 7.89, 5.903], [2.962, 2.61, 15.419], [3.183, 9.111, 19.335], [6.567, 5.587, 22.988], [1.648, 0.339, 21.182], [3.811, 3.726, 18.636], [2.759, 9.086, 21.464], [8.392, 5.606, 19.267], [9.424, 3.837, 20.984], [5.872, 6.109, 15.929], [9.559, 3.056, 15.923], [6.376, 0.948, 18.059], [1.571, 5.8, 16.869], [4.124, 2.089, 22.953], [0.524, 0.157, 16.692], [0.172, 0.335, 22.57], [4.178, 0.339, 20.988], [9.373, 2.088, 22.944], [2.762, 2.088, 21.473], [8.008, 5.586, 21.46], [9.371, 5.591, 22.94], [6.568, 9.082, 22.989], [5.001, 3.378, 15.106], [1.315, 2.087, 22.996], [5.423, 0.333, 22.573], [4.175, 3.836, 20.989], [3.466, 8.722, 14.67], [9.783, 4.564, 14.664], [6.894, 3.834, 21.182], [3.971, 7.375, 18.759], [5.422, 7.334, 22.567], [8.609, 7.432, 14.415], [5.422, 3.835, 22.574], [8.01, 2.086, 21.466], [10.336, 9.247, 15.539], [3.065, 5.58, 19.236], [1.645, 3.837, 21.183], [3.068, 2.027, 19.38], [5.654, 4.064, 17.995], [9.422, 7.335, 20.977], [6.895, 0.335, 21.179], [7.991, 3.865, 17.225], [4.184, 2.052, 17.139], [3.924, 0.339, 18.438], [0.17, 3.836, 22.572], [8.269, 0.287, 18.555], [2.758, 5.588, 21.467], [1.314, 5.589, 22.99], [9.426, 0.34, 20.982], [6.99, 4.838, 13.702], [4.173, 7.334, 20.983], [6.567, 2.083, 22.993], [6.222, 2.404, 16.619], [3.319, 6.954, 16.832], [7.849, 2.236, 15.318], [9.24, 3.812, 18.877], [1.167, 6.33, 14.86], [2.278, 3.903, 14.001], [0.09, 4.224, 17.469], [4.985, 9.281, 17.267], [0.17, 7.336, 22.564], [7.953, 8.985, 19.401], [1.641, 7.337, 21.172], [4.125, 9.084, 22.939], [8.008, 9.085, 21.459], [6.924, 5.739, 17.58], [2.7, 4.13, 16.946], [6.892, 7.336, 21.171], [1.316, 9.083, 22.989], [9.52, 7.678, 18.86], [9.374, 9.087, 22.934], [4.123, 5.589, 22.944], [5.869, 0.623, 15.421], [5.504, 4.986, 14.586], [8.561, 7.13, 17.131], [0.718, 6.873, 18.237], [2.476, 5.634, 13.702], [0.811, 1.992, 15.526], [7.103, 8.063, 13.563], [4.09, 6.054, 14.23], [5.824, 6.874, 18.67], [10.058, 9.524, 18.186], [5.707, 1.155, 11.01], [2.356, 0.144, 17.304], [9.947, 6.234, 14.149], [4.429, 7.429, 15.416], [6.956, 1.31, 13.479], [2.155, 5.885, 12.008], [6.068, 8.486, 15.001], [0.28, 3.618, 12.781], [8.856, 8.433, 15.928], [8.264, 2.155, 19.426]]}, "structure_after_r2SCAN": {"cell_angstrom": [10.5, 10.5, 28.0], "elements": "O O Si O O O O Si Si O O Si O O O Si O O Si Si Si O O Si O O O Si O O Si Si O O O O O Si Si O O O Si Si O O Si O O Si O O O O O O O O O Si O Si Si O O O O Si Si O O Si Hf O O O Hf Hf O O O Hf O Hf O Hf Hf O O Hf Hf O O O O Hf O O O O Hf Hf O Hf Hf O O O O O O O O O Hf Hf Hf Hf O O O O O Hf O O Hf O O O O Hf O O O Hf Hf O O O Hf O O O Al O O Al O Al O O O O O Al Al Ca O O Ca Al O", "tags": "1000101110101100011011011111001100111011010100010001010111100101000010001122121211112122222221222112121221121122111212221221111111121222112212211111111111111111111", "positions_angstrom": [[2.171, 10.011, 12.669], [0.514, 7.755, 7.802], [7.578, 5.099, 5.84], [5.448, 2.96, 7.195], [9.77, 1.624, 17.256], [6.96, 9.418, 5.623], [8.664, 7.933, 10.974], [7.668, 4.199, 12.274], [2.856, 0.368, 9.326], [1.35, 4.02, 5.256], [3.36, 1.038, 14.317], [0.034, 3.964, 6.24], [1.554, 0.592, 10.302], [4.859, 10.112, 12.711], [3.249, 5.728, 5.486], [6.077, 6.374, 8.094], [7.47, 6.648, 5.267], [9.897, 6.133, 9.555], [1.284, 9.811, 11.365], [3.808, 7.034, 6.25], [6.059, 2.672, 10.306], [6.317, 3.46, 11.673], [5.039, 7.69, 5.422], [6.223, 9.856, 16.049], [10.157, 6.174, 12.286], [10.217, 9.942, 11.734], [7.4, 2.374, 9.41], [5.607, 7.4, 10.885], [6.71, 7.757, 7.527], [0.316, 5.029, 7.432], [7.894, 0.86, 9.01], [3.473, 10.088, 13.649], [4.504, 6.445, 7.624], [2.979, 3.756, 7.327], [8.757, 3.024, 12.43], [3.794, 10.089, 10.33], [8.089, 5.278, 11.136], [4.164, 3.02, 8.152], [9.221, 6.41, 10.993], [7.834, 9.79, 16.436], [4.05, 3.232, 5.004], [1.965, 6.18, 9.3], [5.555, 2.891, 5.588], [8.702, 9.483, 11.436], [9.461, 0.794, 8.434], [3.743, 1.508, 8.56], [9.966, 0.881, 6.905], [8.075, 10.468, 10.324], [0.534, 10.145, 6.592], [2.902, 4.169, 5.736], [2.411, 9.718, 8.332], [6.169, 6.418, 9.699], [6.595, 4.036, 5.076], [6.211, 7.191, 12.363], [0.008, 2.388, 6.628], [7.778, 9.644, 12.772], [5.995, 8.957, 10.553], [4.0, 7.271, 10.755], [1.548, 8.31, 10.771], [0.559, 6.25, 8.443], [9.084, 4.483, 5.675], [5.145, 10.194, 11.13], [1.488, 8.949, 7.246], [4.851, 3.5, 9.559], [8.576, 0.774, 6.095], [6.12, 1.372, 5.413], [6.996, 5.216, 7.376], [7.029, 0.372, 6.349], [2.425, 6.917, 10.71], [2.605, 8.134, 6.36], [6.599, 0.377, 7.974], [6.583, 7.89, 5.903], [3.072, 2.694, 15.317], [3.293, 9.302, 19.149], [6.726, 5.788, 22.796], [1.807, 0.54, 20.99], [3.974, 3.913, 18.475], [2.918, 9.287, 21.272], [8.532, 5.781, 19.074], [9.583, 4.038, 20.792], [6.002, 6.218, 15.74], [9.683, 3.178, 15.753], [6.549, 1.112, 17.894], [1.717, 5.941, 16.772], [4.283, 2.29, 22.761], [0.657, 0.305, 16.501], [0.331, 0.536, 22.378], [4.337, 0.54, 20.796], [9.532, 2.289, 22.752], [2.92, 2.289, 21.281], [8.168, 5.787, 21.268], [9.53, 5.792, 22.748], [6.727, 9.283, 22.797], [5.112, 3.472, 14.942], [1.474, 2.288, 22.804], [5.582, 0.534, 22.381], [4.334, 4.037, 20.797], [3.527, 8.805, 14.573], [9.879, 4.656, 14.461], [7.053, 4.035, 20.99], [4.144, 7.58, 18.586], [5.581, 7.534, 22.375], [8.7, 7.539, 14.289], [5.581, 4.036, 22.382], [8.169, 2.286, 21.274], [10.445, 9.423, 15.317], [3.213, 5.772, 19.041], [1.804, 4.038, 20.991], [3.188, 2.228, 19.202], [5.815, 4.223, 17.817], [9.581, 7.536, 20.785], [7.054, 0.536, 20.987], [8.146, 4.022, 17.036], [4.35, 2.211, 17.008], [4.048, 0.527, 18.306], [0.329, 4.037, 22.38], [8.438, 0.469, 18.396], [2.918, 5.789, 21.275], [1.473, 5.79, 22.798], [9.585, 0.541, 20.79], [7.105, 4.895, 13.6], [4.332, 7.535, 20.791], [6.726, 2.284, 22.801], [6.366, 2.553, 16.471], [3.472, 7.088, 16.687], [7.985, 2.325, 15.168], [9.396, 3.99, 18.693], [1.254, 6.42, 14.76], [2.389, 3.972, 13.882], [0.235, 4.396, 17.266], [5.112, 9.446, 17.179], [0.329, 7.537, 22.372], [8.109, 9.168, 19.216], [1.8, 7.538, 20.98], [4.284, 9.285, 22.747], [8.168, 9.286, 21.267], [7.072, 5.889, 17.39], [2.844, 4.264, 16.8], [7.052, 7.537, 20.979], [1.475, 9.284, 22.797], [9.643, 7.835, 18.679], [9.533, 9.288, 22.742], [4.282, 5.79, 22.752], [5.962, 0.744, 15.29], [5.594, 5.08, 14.433], [8.712, 7.276, 16.941], [0.854, 7.042, 18.101], [2.556, 5.698, 13.634], [0.924, 2.12, 15.329], [7.154, 8.12, 13.506], [4.176, 6.144, 14.093], [5.985, 7.031, 18.47], [10.196, 9.674, 17.976], [5.714, 1.186, 10.885], [2.487, 0.394, 17.122], [10.04, 6.341, 14.031], [4.537, 7.525, 15.264], [7.038, 1.392, 13.382], [2.187, 5.918, 11.948], [6.126, 8.6, 14.909], [0.401, 3.708, 12.638], [8.992, 8.597, 15.76], [8.412, 2.353, 19.235]]}, "run_times": ["melt and quench of 2 cells with the learned potential PET-MAD, 64 runs (163 atoms): 1,989 to 5,285 s each on 4 vCPUs (AMD EPYC, Intel Xeon).", "r²SCAN relaxation, 127 runs (163 atoms): 100 to 832 s each on 16 vCPUs (AMD EPYC, Intel Xeon).", "HSE06 single point, 4 runs (163 atoms): 403 to 799 s each on 16 vCPUs (AMD EPYC, Intel Xeon)."]}